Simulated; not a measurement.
{"formula": "ErCuS2", "space_group": "Pnma", "property": "point defect", "of": {"defect": "P on S's site", "site": ["S", "4c", 0.4603, 0.25, 0.744]}, "method": {"name": "HSE06 supercell at one k-point, with the atoms held where r²SCAN left them after a search in PBEsol, and corrected for its size", "program": "VASP 6.6.1, with our DFT code for the band gap and the permittivities, and pydefect 0.10.1 for the correction"}, "notes": ["Each charge's spin was chosen at a k-point that splits degenerate levels, and in PBEsol unless another came close there, so a higher one may be the true one. Only the nearest neighbours are listed, so longer bonds may be left out.", "The remaining notes are on the crystal's structure and ground state.", "Er is calculated as trivalent, with its 4f electrons held in the core, so their moment and levels are left out. Its PAW file is pslibrary's, regenerated with an added f projector that was set by agreement with VASP.", "r²SCAN puts Cu's and Ag's filled d levels too high, so such a compound's gap is typically 0.6 to 1.1 eV too narrow, and can close."], "caution": "Some of these results are doubtful; see the notes after them.", "structure": {"cell": {"a": 13.278, "b": 3.911, "c": 6.214}, "sites": [["Er", "4c", 0.1341, 0.25, 0.0003], ["Cu", "4c", 0.4556, 0.25, 0.1215], ["S", "4c", 0.2956, 0.25, 0.2595], ["S", "4c", 0.4603, 0.25, 0.744]], "relaxed_in": "r²SCAN", "starting_structure": "a measured one from the Crystallography Open Database"}, "values": {"host_band_gap_eV": 2.66, "stable_charges": null, "transition_levels": null}, "ground_state": {"method": "r²SCAN", "program": "our DFT code", "energy_above_hull_meV_per_atom": 0, "magnetic_order_without_4f_moments": "none"}, "notes_on_the_results": {"notes": ["Charges from +3 to −1 were calculated, in a supercell of 64 atoms whose images lie 10.0 Å apart. There, at one mean-value k-point, away from Γ, VASP relaxed 15 defect structures with PBEsol, and then, with r²SCAN, the best at each charge that the defect held. A relaxation stops, often at its first step in the second functional, once it is predicted to gain under 4 meV more in the first or 8 meV in the second, and that gain is counted. One that runs out of steps may have up to 50 meV left. The size correction (after Kumagai and Oba) uses a static permittivity of 13.3 to 16.1 by axis. Of two sites it is on the one that is lowest at a charge of −1, by 1.06 eV in PBEsol. Its other charges were started only there, and on another site its levels may differ.", "VASP then ran HSE06 on two of the defect's structures and on the perfect cell, with the atoms held. Those are the states that were stable in r²SCAN or might become so, and the hybrid hasn't tested any other charge. The valence-band top is the perfect cell's highest level, moved by r²SCAN's step from its k-point to the true top, and the gap of 2.7 eV is HSE06's by our DFT code. The 4f electrons of Er are held in the core, so any band edge, level or trapping that they would bring is left out.", "A charge of +1 isn't counted, since its last carriers are probably the band's own, which only so small a cell holds near the defect.", "As the Fermi level rises through the gap, the defect's charge seems to go from +1 to −1. (+1/−1) isn't settled: at a charge of 0, the search for a trapped hole found only one that has at most a quarter of its orbital on any one atom, and whose depth this method can't give. Such a carrier can still be a small polaron that one atom shares with its neighbours. By r²SCAN or r²SCAN+rVV10, with the self-interaction taken out, most that we examined had over two thirds of their orbital on seven atoms. The charge of +1 may not be stable at all, since the state at a charge of 0 may lie lower.", "Counting from the valence-band top, the study from r²SCAN's energies, in the same gap, has (+1/−1) unsettled at 0.42 eV. Not all of that study's levels are settled.", "At a charge of −1, it has 3 Cu at 2.28 to 2.30 Å and 3 Er at 2.70 to 2.73 Å, where S had 3 Cu at 2.35 to 2.40 Å and 3 Er at 2.77 Å. At a charge of +1, with two unpaired electrons and 48% of the atoms' spin on one P and three Cu, it has 3 Cu at 2.24 to 2.27 Å and 3 Er at 2.82 to 2.88 Å, where S had 3 Cu at 2.35 to 2.40 Å and 3 Er at 2.77 Å.", "At a charge of +1 a carrier has a wide orbital, which in so small a cell gains up to 0.10 eV too much by exchange with itself, so it may be bound that much less.", "These further numbers aren't settled. By HSE06's own states, at +1 and −1, (+1/−1) lies 0.35 eV above the valence-band top. The energy of a hole in a wide orbital depends on the cell. At its one k-point, the perfect crystal's highest filled level lies 0.15 eV below the valence-band top, and the hole gains up to 0.10 eV by exchange with itself.", "HSE06 often makes so wide a gap too narrow, by a few tenths of an eV or, in the widest, by over 2 eV, so levels may lie further from one edge or both than is given, and one just inside the true gap may be missed."], "on_the_method": {"known_error": "Only two deep acceptors' levels were checked, which were 0.06 and 0.13 eV deeper than measured."}}, "run_times": {"this_property": ["Our DFT code, r²SCAN single point (16 atoms, 30 k-points): 10 s on 4 vCPUs (AMD EPYC).", "Our DFT code, HSE06 single point with band energies (16 atoms, 30 k-points, bands at 4 k-points): 2.3 min on 16 vCPUs (AMD EPYC).", "Our DFT code, r²SCAN single point with band energies (16 atoms, 64 k-points, bands at 4 k-points): 19 s on 4 vCPUs (AMD EPYC).", "Our DFT code, r²SCAN DFPT Γ-point phonons, permittivity and Born charges with their ground state (16 atoms, 48 k-points, 384-point k-mesh for the field's response in a reduced basis): 8.5 min on 16 vCPUs (AMD EPYC).", "pydefect, finite-size charge corrections, 24 runs: 1 to 5 s each on 4 vCPUs (AMD EPYC), summing to 53 s.", "Its runs, timed or not, include those on the perfect crystal, and the semilocal search for the defect's structures."]}}